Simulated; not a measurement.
{"formula": "CaAc2TlN", "space_group": "P4/mmm", "property": "Bader charges", "method": {"name": "r²SCAN+rVV10, with Bader's analysis of the density", "program": "our DFT code", "known_error": "In our tests on over 100 crystals, our DFT code's and VASP's mean charges of an element differed by 0.01 e in the median, and by about 0.3 e at most, in perchlorates, where our DFT code's match a calculation with all the electrons."}, "notes": ["A Bader charge is not an oxidation state: in a salt it's usually smaller, and in an alloy it also counts how the atoms share the space.", "Our own script averages the atoms' charges, and gives any maximum of the density on a bond between two like atoms of a non-metal or metalloid to those atoms.", "Electrons between the atoms, as in an electride, count as an atom's unless the density has a maximum there.", "The values leave out spin–orbit coupling."], "values": {"mean_charges_e": {"Ca": 1.3, "Ac": 1.49, "Tl": -2.27, "N": -2.0}, "mean_basin_volumes_Å3": {"Ca": 15.6, "Ac": 28.7, "Tl": 50.1, "N": 17.9}}, "structure": {"cell": {"a": 5.332, "c": 4.956}, "sites": [["Ca", "1a", 0, 0, 0], ["Ac", "2e", 0, 0.5, 0.5], ["Tl", "1c", 0.5, 0.5, 0], ["N", "1b", 0, 0, 0.5]], "relaxed_in": "r²SCAN+rVV10", "starting_structure": "a calculated one from the Alexandria database"}, "ground_state": {"method": "r²SCAN+rVV10", "program": "our DFT code", "energy_above_hull_meV_per_atom": 0, "magnetic_order": "none"}, "notes_on_the_results": {"notes": ["The remaining notes are on the crystal's structure and ground state.", "Spin–orbit coupling takes the ground state's density of states at the Fermi level from 0.18 to 0.23 per eV per atom."]}, "run_times": {"this_property": ["Our DFT code, r²SCAN+rVV10 single point with Bader charges (5 atoms, 600 k-points): 22 s on 4 vCPUs (Intel Xeon)."]}}